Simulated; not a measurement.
{"formula": "La2Ru3Ir", "space_group": "R-3m", "property": "electric field gradients and quadrupole couplings", "method": {"name": "r²SCAN", "program": "dft", "known_error": "These runs use's own PAW data, which differ from the ground state's."}, "notes": ["The gradients are for atoms at rest. Vzz is the tensor's principal value of largest size. A coupling is the size of eQVzz/h, for the isotope's tabulated quadrupole moment Q (Stone, IAEA, INDC(NDS)-0833, 2021).", "Spin–orbit coupling is left out, which can move the gradients at and beside Ir. In our tests it moved some heavy elements' by next to nothing, and Bi's in Bi₂Se₃ by over half."], "caution": "Some of these results are doubtful; see the notes after them.", "structure": {"cell": {"a": 5.33, "c": 13.833}, "sites": [["La", "6c", 0, 0, 0.3769], ["Ru", "9d", 0.5, 0, 0.5], ["Ir", "3a", 0, 0, 0]], "relaxed_in": "r²SCAN", "starting_structure": "a calculated one from the Alexandria database"}, "values": {"sites": {"La": {"Vzz_1e21_V_per_m2": -1.9, "asymmetry": 0.0, "isotope": "139La", "quadrupole_coupling_size_MHz": 9.48, "highest_NQR_line_MHz": 2.03}, "Ru": {"Vzz_1e21_V_per_m2": -6.6, "asymmetry": 0.17, "isotope": "101Ru", "quadrupole_coupling_size_MHz": 73.4, "highest_NQR_line_MHz": 21.9}, "Ir": {"Vzz_1e21_V_per_m2": -25.0, "asymmetry": 0.0, "Vzz_axis": "along c", "isotope": "191Ir", "quadrupole_coupling_size_MHz": 493, "highest_NQR_line_MHz": 247}}}, "ground_state": {"method": "r²SCAN", "program": "dft", "energy_above_hull_meV_per_atom": 57, "magnetic_order": "none"}, "notes_on_the_results": {"notes": ["By Löwdin's projections in the DFT code, Ir's d orbitals hold 7.98 electrons, and dxy + dx²−y² − (dxz + dyz)/2 − dz² is +0.25, with z along the axis of Vzz. These counts move charge from anions to cations, so they compare only between sites with like neighbours, and to about 0.03 electron. A positive imbalance makes Vzz more positive, but uneven p orbitals, which aren't counted, often outweigh it.", "The gradient at Ir is less sure than the known error says.", "At La and Ru, a coarser mesh of k-points may change the gradient by up to a quarter, or by 0.04 × 10²¹ V/m² where it is small."]}, "run_times": {"this_property": ["r²SCAN single point with electric field gradients (6 atoms, 3,584 k-points): 2.5 min on 4 vCPUs (Intel Xeon).", "r²SCAN single point with electric field gradients on a coarser k-mesh as a check (6 atoms, 12×12×12 k-mesh): 46 s on 4 vCPUs (Intel Xeon).", "r²SCAN single point (6 atoms, 800 k-points): 20 s on 4 vCPUs (AMD EPYC).", "Together these used 14 vCPU-minutes."]}}